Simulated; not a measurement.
{"formula": "Li2MnBr5", "space_group": "Cm", "property": "refractive index and optical absorption", "method": {"name": "r²SCAN+U+rVV10 by independent particles, moved to HSE06's gap, without excitons, local fields, phonons or spin–orbit coupling", "program": "dft", "known_error": "We have no test on magnets, and in our tests on 54 other crystals with direct gaps over 1.2 eV, it missed the refractive index measured below the gap by 3% on average."}, "notes": ["In a magnet one shift for all transitions is crude, and those within an ion's own shell, which colour many such crystals, are missing.", "The onsets share the error of HSE06's gap. We have no test on such magnets, and in our tests on 44 magnetic insulators of 3d metals HSE06 missed the measured gap by 0.7 eV on average.", "The remaining notes are on the crystal's structure and ground state.", "In our tests on five chlorides and bromides, the gap in r²SCAN with a U was up to 1.5 eV too narrow.", "r²SCAN+U+rVV10 can choose the wrong magnetic order, or give one to a crystal that really has none."], "structure": {"cell": {"a": 10.416, "b": 8.422, "c": 6.048, "beta": 127.03}, "sites": [["Li", "4b", 0, 0.2112, 0], ["Mn", "2a", 0.2018, 0, 0.8148], ["Br", "2a", 0.186, 0, 0.3649], ["Br", "2a", 0.4975, 0, 0.1495], ["Br", "2a", 0.9126, 0, 0.6028], ["Br", "4b", 0.2051, 0.289, 0.8718]], "relaxed_in": "r²SCAN+U+rVV10 (U = 1.7 eV on Mn)", "starting_structure": "a calculated one from the Alexandria database"}, "values": {"refractive_index_at_long_wavelengths": 2.07, "electronic_permittivity": 4.3, "refractive_index_at_589_nm": 2.55, "refractive_index_at_589_nm_by_polarisation": {"at 6° from c": 1.84, "along b": 3.03, "nearly perpendicular to the bc plane": 2.77}, "birefringence_at_long_wavelengths": 0.389, "birefringence_at_589_nm": 1.192, "abbe_number": null, "onset_of_direct_absorption_at_1_per_μm_eV": 1.77, "onset_above_band_gap_eV": 0.28, "onset_of_direct_absorption_at_10_per_μm_eV": 2.04, "direct_absorption_at_589_nm_per_μm": 17, "efficiency_of_an_ideal_solar_cell_0.5_μm_thick_by_direct_absorption_percent": 22.5}, "ground_state": {"method": "r²SCAN+U+rVV10", "program": "dft", "energy_above_hull_meV_per_atom": 76, "magnetic_order": "antiferromagnetic"}, "notes_on_the_results": {"notes": ["Every transition is moved up by 0.80 eV, which makes the least direct gap 1.68 eV, as in HSE06. The band gap in HSE06 is 1.49 eV, and without phonons nothing is absorbed between the two.", "The transition across r²SCAN+U+rVV10's least direct gap is forbidden or nearly so: its Kane energy 2|p|²/m is under 0.01 eV. No transition at that point up to 3.0 eV higher has a mean Kane energy of 1 eV.", "The polarisations' onsets lie close together: their spread, from where one reaches 1 per μm to where all do, is 0.05 eV.", "Up to 9 eV, the mean ε₂, smoothed by 0.1 eV, has peaks of 3.8 at 2.2 eV, 1.3 at 4.2 eV, 2.4 at 4.9 eV and 4.7 at 8.9 eV.", "Light of 589 nm lies above the direct gap, so the index there is the real part of a complex one, which we haven't tested and which can change fast with the wavelength. The mean index doesn't rise from 656 nm to 486, where it is 2.53 and 1.92, so it has no Abbe number.", "The mean indices, the absorption, its onsets and the efficiency are from n and k averaged over the three principal polarisations, whose permittivities are the eigenvalues of the complex tensor. The electronic permittivity is the mean of those eigenvalues in the static limit, and so needn't be the mean index squared. At 589 nm the three polarisations have indices of 1.84, 2.77 and 3.03, and coefficients 4πk/λ of 3.2, 13 and 34 per μm. Where the polarisations differ much, a real film or powder can be far from their mean, depending on its grains' size and orientation.", "Sunlight (AM1.5G) offers 29.4 mA/cm² above the band gap of 1.49 eV, of which a film 500 nm thick on a mirror, with no reflection at its front, absorbs 20.7 by direct transitions. With only the radiative loss of a perfect absorber with that gap, a film's efficiency would be 22.5%."]}, "run_times": {"this_property": ["HSE06 single point with band energies (16 atoms, 18 k-points, bands at 8 k-points, spin-polarised): 1.7 min on 16 vCPUs (Intel Xeon).", "r²SCAN+U+rVV10 single point with independent-particle optics (16 atoms, 108 k-points, 143 bands, k·p interpolation between the k-points, spin-polarised): 2.1 min on 16 vCPUs (Intel Xeon).", "r²SCAN+U+rVV10 single point with independent-particle optics (16 atoms, 108 k-points, 1 k-point for the optics, 35 empty bands, spin-polarised): 49 s on 16 vCPUs (AMD EPYC).", "Together these used 75 vCPU-minutes."]}}